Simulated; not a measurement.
{"formula": "La5Ge3", "space_group": "P6_3/mcm", "property": "surface energy and work function", "of": {"face": "(1 0 -1 0)", "terminations": ["LaGe, with La at 2.07 Å beneath it as cut", "La, with La at 0.56 Å and Ge at 0.96 Å beneath it as cut"]}, "method": {"name": "r²SCAN on a slab", "program": "dft", "known_error": "In our r²SCAN tests on four faces of Fe and Ni, work functions were 0.25 to 1.0 eV too low, and Fe's mean surface energy matched measurement; other magnets' are untested."}, "notes": ["The slab was started in the crystal's magnetic order, and no other was tried at the face.", "The surface stress is rough: in our test on one face of a metal, it went from 0.8 to 1.9 N/m with the mesh and the thickness.", "The cut breaks 12.9 La–Ge (3.10 to 3.31 Å) and 6.4 La–La (3.81 Å) bonds per nm², for the two new faces together.", "The slab's two sides differ, so its energy and stress are their means, and any pair of numbers is in the order of the terminations.", "The slab is bare and stoichiometric. A learned potential (PET-OMat) chose its cut and starting positions, from which r²SCAN relaxed it, with its middle held. A reconstruction may have been missed, and no other thickness was tried.", "The remaining notes are on the crystal's structure and ground state.", "r²SCAN can give a metal moments that are too large, or that the real one lacks, and can choose the wrong order."], "structure": {"cell": {"a": 9.112, "c": 6.821}, "sites": [["La", "4d", "1/3", "2/3", 0], ["La", "6g", 0.2618, 0, 0.25], ["Ge", "6g", 0.616, 0, 0.25]], "relaxed_in": "r²SCAN", "starting_structure": "a calculated one from the Materials Project", "slab": {"atoms": 32, "thickness_A": 15.8, "surface_cell": {"a": 6.82, "b": 9.11, "gamma": 90.0}}}, "values": {"mean_surface_energy_J_per_m2": 0.89, "work_function_eV": [2.54, 2.81], "mean_tensile_surface_stress_averaged_over_directions_N_per_m": 1.0, "outer_atoms_move_out_from_slab_middle_A": [{"La": 0.17, "Ge": -0.17}, {"La": -0.14}]}, "ground_state": {"method": "r²SCAN", "program": "dft", "energy_above_hull_meV_per_atom": 36, "magnetic_order": "ferromagnetic"}, "notes_on_the_results": {"notes": ["Another cut of this face gives 0.96 J/m²."]}, "run_times": {"this_property": ["The learned potential PET-OMat, first guess at the structure, which DFT may not use (16 atoms): 9 s on 4 vCPUs (AMD EPYC).", "The learned potential PET-OMat, screening and relaxations of candidate slabs, 3 runs (at most 96 atoms): from 70 s (1 face) to 4.0 min (12 faces) on 16 vCPUs (AMD EPYC), summing to 6.9 min.", "r²SCAN relaxation in a fixed cell, with its SCF unconverged (32 atoms, 16 k-points, spin-polarised, cell with vacuum, 4 steps): 26 min on 16 vCPUs (AMD EPYC).", "r²SCAN relaxation in a fixed cell, 5 runs (32 atoms, spin-polarised, cell with vacuum): from 11 min (24 k-points, 4 steps) to 76 min (16 k-points, 9 steps) on 16 vCPUs, summing to 2.6 h.", "r²SCAN single point, 8 runs (spin-polarised): from 2.0 min (16 atoms, 360 k-points) to 28 min (32 atoms, 36 k-points, cell with vacuum) on 16 vCPUs, summing to 80 min.", "Together these used 72 vCPU-hours.", "These runs were for 5 cuts of its faces together."]}}